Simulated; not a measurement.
{"formula": "FeTa2S4", "space_group": "P-3m1", "property": "band gap", "method": {"name": "HSE06, without phonons or spin–orbit coupling", "program": "dft", "known_error": "In our tests HSE06 left no gap in two magnets that are measured to have one of about 1 eV or more."}, "notes": ["The calculation keeps the crystal's symmetry, so it could miss a gap that needs orbitals or charges to order, or atoms to pair.", "The remaining notes are on the crystal's structure and ground state.", "Without a U, r²SCAN+rVV10 can turn an insulating sulfide or selenide with moments into a metal, as r²SCAN did GaV₄S₈ in our tests, though most such metals had no gap in HSE06 either.", "r²SCAN+rVV10 can give a metal moments that are too large, or that the real one lacks, and can choose the wrong order.", "r²SCAN puts the magnetic metals Cr, Fe and Co too low in energy beside many of their compounds, so this crystal's energy above the hull may be too high."], "values": {"band_gap_eV": 0.0}, "structure": {"cell": {"a": 3.317, "c": 12.305}, "sites": [["Fe", "1a", 0, 0, 0], ["Ta", "2c", 0, 0, 0.2551], ["S", "2d", "1/3", "2/3", 0.1241], ["S", "2d", "1/3", "2/3", 0.38]], "relaxed_in": "r²SCAN+rVV10", "starting_structure": "a calculated one from the Alexandria database"}, "ground_state": {"method": "r²SCAN+rVV10", "program": "dft", "energy_above_hull_meV_per_atom": 87, "band_gap_eV": 0.0, "band_gap_with_spin_orbit_eV": 0.0, "magnetic_order": "antiferromagnetic"}, "run_times": {"this_property": ["HSE06 single point with band energies (14 atoms, 144 k-points, bands at 4 k-points, spin-polarised): 7.5 min on 16 vCPUs (Intel Xeon).", "HSE06 single point with band energies (14 atoms, 144 k-points, bands at 4 k-points, spin-polarised): 8.1 min on 32 vCPUs (Intel Xeon).", "PBEsol+U single point, 4 runs (14 atoms, 25 k-points, spin-polarised): 6 to 13 s each on 4 vCPUs (Intel Xeon), summing to 41 s.", "PBEsol+U search for the lowest filling of the orbitals (14 atoms, 25 k-points, spin-polarised, light settings): 17 s on 4 vCPUs (Intel Xeon).", "Together these used 6.4 vCPU-hours."]}}